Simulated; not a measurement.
{"formula": "Mg4Ta2O9", "space_group": "P-3c1", "property": "relaxed structure and ground state", "method": {"name": "rev-vdW-DF2", "program": "VASP 6.6.1", "in_general": "The crystal is relaxed with density functional theory in VASP, a plane-wave PAW code, using rev-vdW-DF2, a nonlocal van der Waals functional, with spin. DFT starts from a learned potential's guess (PET-MAD or PET-OMat) where that lies near the starting structure, and from the starting structure too where the guess goes far. A few collinear magnetic orders are tried wherever a moment survives, and the relaxation keeps the starting symmetry unless such an order lowers it. All this is at 0 K, for perfectly ordered crystals, without zero-point energy, spin–orbit coupling or a Hubbard U. VASP gives the energies, forces and stresses, and our own optimiser moves the atoms and the cell, with the stress corrected for the finite cutoff."}, "structure": {"cell": {"a": 5.181, "c": 14.086}, "sites": [["Mg", "4d", "1/3", "2/3", 0.0166], ["Mg", "4d", "1/3", "2/3", 0.309], ["Ta", "4c", 0, 0, 0.1427], ["O", "6f", 0.2886, 0, 0.25], ["O", "12g", 0.0286, 0.3469, 0.9154]], "relaxed_in": "rev-vdW-DF2", "starting_structure": "a measured one from the Crystallography Open Database", "before_relaxation": {"space_group": "P-3c1", "cell": {"a": 5.165, "c": 14.046}, "sites": [["Mg", "4d", "1/3", "2/3", 0.0164], ["Mg", "4d", "1/3", "2/3", 0.3085], ["Ta", "4c", 0, 0, 0.1426], ["O", "6f", 0.29, 0, 0.25], ["O", "12g", 0.033, 0.351, 0.914]]}}, "values": {"volume_Å3_per_atom": 10.91, "density_g_per_cm3": 6.12, "formation_energy_eV_per_atom": -3.007, "band_gap_eV": 4.24, "least_direct_gap_eV": 4.25, "magnetic_order": "none"}, "measured": ["Measured at an unlisted temperature: a = 5.165 Å and c = 14.046 Å (Halle and Müller-Buschbaum, Zeitschrift für anorganische und allgemeine Chemie, 1988; COD 2002422). The relaxed volume is 0.9% larger. In the measured cell, the relaxed fractional coordinates put every atom within 0.03 Å of its measured place."], "notes_on_the_results": {"notes": ["Relaxed Mg₄Ta₂O₉: space group P-3c1, 30 atoms in the primitive cell, 10.91 Å³ per atom, 6.12 g/cm³", "Neighbours: Mg1 has 6 O (3 at 2.08 and 3 at 2.16 Å) [MgO₆ octahedron, angles 81 to 100°]. Mg2 has 6 O (3 at 2.03 and 3 at 2.21 Å) [MgO₆ octahedron, angles 79 to 104°]. Ta has 6 O (3 at 1.91 and 3 at 2.13 Å) [TaO₆ octahedron, uneven bonds, angles 75 to 103°]. O1 has 2 Mg at 2.03 Å and 2 Ta at 2.13 Å. O2 has 1 Ta at 1.91 Å and 3 Mg (1 at 2.08, 1 at 2.16 and 1 at 2.21 Å). The shortest Mg–Mg distance is 2.92 Å, Ta–Ta 3.02 Å and Mg–Ta 3.07 Å.", "Formation energy: −3.007 eV per atom, from hcp Mg (space group P6_3/mmc), bcc Ta (space group Im-3m) and O₂ molecules.", "Magnetism: no moments survive from a start with parallel spins.", "Band gap (rev-vdW-DF2): 4.24 eV, indirect, from K to Γ. The least direct gap is 4.25 eV, at Γ."]}, "run_times": {"this_calculation": ["VASP, rev-vdW-DF2 single point, 2 runs (30 atoms): 3.7 min (36 k-points, spin-polarised, light settings) and 4.0 min (72 k-points) on 32 vCPUs (AMD EPYC).", "The learned potential PET-OMat, finite-difference Hessian to precondition DFT's relaxation (30 atoms): 14 s on 4 vCPUs (AMD EPYC).", "VASP, rev-vdW-DF2 relaxation (30 atoms, 36 k-points, 3 steps): 4.4 min on 32 vCPUs (AMD EPYC).", "VASP, rev-vdW-DF2 single point with band energies (30 atoms, 36 k-points, bands at 65 k-points): 7.2 min on 32 vCPUs (Intel Xeon).", "Together these used 10 vCPU-hours."]}}